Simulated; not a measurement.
{"formula": "SrMg3SiN4", "space_group": "I4_1/a", "property": "an insulator's gap by GW with its levels iterated, and r²SCAN's screening held", "method": {"name": "evGW₀, starting from the crystal as relaxed in r²SCAN", "program": "VASP 6.6.1; our DFT code", "as_run": ["evGW₀, by VASP on top of our DFT code's G₀W₀, on the structure that r²SCAN relaxed in our DFT code, without spin–orbit coupling or phonons. The levels in G are iterated, while the orbitals and the screening stay r²SCAN's."], "by_quantity": ["band gap, least direct gap: evGW₀"], "in_general": "The quasiparticle levels are put back into the Green's function until they reproduce themselves, while the orbitals and the screening stay r²SCAN's. That suits s and p semiconductors, and fails where r²SCAN's bands are poor. Spin–orbit coupling and phonons are left out. On nine simple solids it missed measured gaps, with phonons' effect removed, by 0.1 eV on average and 0.4 at worst. Our DFT code calculates the first step and VASP the further cycles. Our own scripts extrapolate the first step in plane waves and k-points, add the cycles' change, and interpolate onto denser bands.", "caveats": ["Those differ slightly, which adds to the error of any difference between the runs, and can by itself fail a check."]}, "notes": ["evGW₀, by VASP on top of our DFT code's G₀W₀, on the structure that r²SCAN relaxed in our DFT code, without spin–orbit coupling or phonons. The levels in G are iterated, while the orbitals and the screening stay r²SCAN's."], "structure": {"origin_choice": 2, "cell": {"a": 11.519, "c": 13.543}, "sites": [["Sr", "16f", 0.2393, 0.0113, 0.3248], ["Mg", "16f", 0.0032, 0.3898, 0.8204], ["Mg", "16f", 0.0213, 0.4104, 0.5604], ["Mg", "16f", 0.0264, 0.4044, 0.0621], ["Si", "16f", 0.0358, 0.427, 0.3064], ["N", "16f", 0.0436, 0.096, 0.4171], ["N", "16f", 0.0531, 0.0767, 0.2001], ["N", "16f", 0.0804, 0.0749, 0.6856], ["N", "16f", 0.0934, 0.086, 0.9485]], "relaxed_in": "r²SCAN", "starting_structure": "a measured one from the Crystallography Open Database"}, "values": {"band_gap_by_evGW₀_in_eV": 4.49, "least_direct_gap_by_evGW₀_in_eV": 4.84}, "notes_on_the_results": {"notes": ["Band gap by evGW₀: 4.49 eV, indirect, from the zone-boundary point k = (0, 0, 1) to Γ. The least direct gap is 4.84 eV, at Γ. Here k is in the reciprocal axes of the conventional cell.", "Between the two edge states r²SCAN gives a gap of 3.17 eV, one step of GW from it gives 4.32 and evGW₀ gives 4.49.", "One step keeps only the share Z of the correction, 0.77 at the top and 0.82 at the bottom, and iterating the levels restores part of the rest.", "Convergence: the first step is our DFT code's, extrapolated in its k-mesh and basis, with a remainder that is fitted to higher cutoffs in small cells. What the cycles add to it is VASP's, on 2 k-points with the screening cut off at 100 eV. The numerical error is about ±0.09 eV, its largest part from the first step's extrapolations."], "on_the_method": {"caveats": ["The numerical error is about ±0.09 eV, its largest part from the first step's extrapolations."], "uncertainty_of_the_calculation": {"band gap": "0.09 eV"}}}, "run_times": {"this_calculation": ["Our DFT code, G₀W₀@r²SCAN quasiparticle energies with their ground state, 2 runs (72 atoms, 2,296 bands, 100 eV screening cutoff): 68 s (4 k-points) and 2.3 min (2×2×2 k-mesh) on 60 vCPUs (Intel Xeon).", "Our DFT code, G₀W₀@r²SCAN quasiparticle energies with their ground state (72 atoms, 1 k-point, 2,296 bands, 100 eV screening cutoff): 22 s on 16 vCPUs (AMD EPYC).", "Our DFT code, G₀W₀@r²SCAN quasiparticle energies with their ground state (72 atoms, 1 k-point, 2,451 bands, 105 eV screening cutoff): 9.9 min on 16 vCPUs (AMD EPYC).", "Our DFT code, G₀W₀@r²SCAN quasiparticle energies with their ground state, 2 runs (72 atoms, 1 k-point): 23 min (4,580 bands, 165 eV screening cutoff) and 69 min (8,809 bands, 260 eV screening cutoff) on 60 vCPUs."]}}